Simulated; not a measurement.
{"subject": "Diffusion of the Hf vacancy, at charge -4, along the (100) twin boundary of HfO2 (monoclinic)", "series": ["Vacancies, alone or with a guest, diffusing along the (100) twin boundary of HfO2 (monoclinic), in which the moving element or its charge changes", "Diffusion of the Hf vacancy, at charge -4, along grain boundaries of HfO2 (monoclinic), in which the boundary changes"], "method": "Plane-wave PAW r²SCAN, at a cutoff of 540 eV, with no spin–orbit coupling, zero-point energy, tunnelling or entropy. The periodic cell has 288 sites and one defect, 10.6 Å from its images. Its size is fixed, as are the atoms at its second boundary, 15.1 Å away. The perfect crystal's cell has 240 sites, and meshes that are about as dense. A learned potential proposed the defect's forms and the hops between them, some of several atoms at once, within about 4.5 Å of the boundary. An optimiser of ours then relaxed on r²SCAN's forces the forms that might be lowest, and the forms and saddles of the lowest routes, aiming at 0.03 eV/Å, on 2 k-points and with a Gaussian smearing of 0.01 eV. Those runs had no spin. Hops in which atoms pass from site to site in a ring round the cell were left out. Each relaxed hop was traced from end to end, in steps that move no atom by more than about 0.7 Å, so a short one may have no points but its ends and its top. No frequencies were calculated. Each energy is a single point on 2 k-points, with a search for lower electronic states, extrapolated from a smearing of 0.01 eV. In the hybrids that search is the program's lighter one. The other methods are such single points on r²SCAN's deciding structures, on 2 k-points, scaled to their own volume of HfO2: HSE06 (510 eV, lengths × 1), DD-PBE0 (510 eV, lengths × 1.001) and PBEsol (510 eV, lengths × 0.9974). Lengths, charges and moments are r²SCAN's. DD-PBE0 is a dielectric-dependent hybrid, whose share of exact exchange, 0.22, is one over r²SCAN's electronic permittivity of the host. The cell's charge is fixed, on a uniform background, with no correction for its images. Levels are means over the k-points, counted from the perfect crystal's valence edge. One with little share near the defect is the host's. The cell's charge bends the bands, and so shifts them by tenths of an eV or more. A route is a chain of hops that carries the defect on without end, at least partly along the named direction, and its migration barrier is its highest point over that defect's lowest form. Of the host's atoms only Hf was sent from site to site, so forms and routes with antisites weren't sought, though any that turned up count. They could raise or lower the barrier. The clean boundary has the crystal's composition, and a strongly bound defect may mean that a real one doesn't. Each migration barrier counts from the lowest state in its own cell, so where the boundary binds the mover it can have a higher one than the crystal and still carry more.", "known_errors": "In random cases with a gap, a second search, twice as hard and on another potential, changed the easiest direction's value by 0.14 eV on average (10% of the mean value), and by over 0.1 eV in 2 of 12, and the other direction's by 0.05 eV on average (3% of the mean value), and by over 0.1 eV in 1 of 10. In tests, mostly of metals' grain boundaries, a new search in a cell of about twice the area changed the easiest direction's value by 0.15 eV on average (8% of the mean value), and by over 0.1 eV in 7 of 12, and the other direction's by 0.13 eV on average (6% of the mean value), and by over 0.1 eV in 3 of 11. One ordered boundary or interface at 0 K isn't a real one, which is more disordered and has many routes.", "lab_check": "This sort missed its lab check, of migration barriers in oxides. The mean error of r²SCAN was 2.69 eV for 6 measured activation energies, none in HfO₂ (75% of their size, with all of ours too low). Differences between movers in one oxide were off by 2.33 eV, or 166% of their measured size. A measured one can include the cost of forming the defect, which a migration barrier doesn't.", "clean_boundary": {"method": "r²SCAN", "crystal": "monoclinic", "disorientation_deg": 180.0, "energy_J_m2": 0.073, "excess_volume_A": 0.02, "work_of_separation_J_m2": 3.77, "roomiest_hole_radius_A": 2.03, "roomiest_hole_radius_in_the_bulk_A": 2.03, "repeat_in_coincidence_cells": 1, "found_by": "A search of 1,603 trials on interatomic potentials, ranked by the learned PET-MAD, varied the grains' slide, the boundary's number of atoms and its repeat, at the crystal's composition. r²SCAN relaxed the lowest candidates, and this is the lowest of those that ended soundly, or the simplest that ties with it."}, "gap_of_the_perfect_crystal_eV": {"r²SCAN": 4.59, "HSE06": 5.68, "DD-PBE0": 6.15, "PBEsol": 4.0}, "in_the_perfect_crystal": [{"defect": "the Hf vacancy", "searched": {"PET-MAD": {"starts": 5, "forms": 8, "paths": 103}, "r²SCAN": {"forms": 8, "paths": 3, "further_tops_looked_at": 1}}, "forms": [{"form": "A", "emptiest_Hf_site_before_it_was_emptied": {"neighbours_A": {"O": [2.04, 2.05, 2.14, 2.14, 2.16, 2.24, 2.25]}, "next_atom_beyond_those_A": 3.31, "Voronoi_volume_A3": 9.2}, "nearest_atom_to_that_site_now_A": 2.14, "levels": {"r²SCAN": {"highest_filled": {"eV": 0.33, "share_near_the_defect": 0.71}, "lowest_empty": {"eV": 4.63, "share_near_the_defect": 0.01}}, "HSE06": {"highest_filled": {"eV": 0.35, "share_near_the_defect": 0.71}, "lowest_empty": {"eV": 5.72, "share_near_the_defect": 0.01}}}, "over_the_lowest_form_eV": {"r²SCAN": 0.0}}, {"form": "B", "emptiest_Hf_site_before_it_was_emptied": {"neighbours_A": {"O": [2.04, 2.05, 2.14, 2.14, 2.16, 2.24, 2.25]}, "next_atom_beyond_those_A": 3.31, "Voronoi_volume_A3": 9.2}, "nearest_atom_to_that_site_now_A": 2.19, "host_atoms_well_off_their_sites": 1, "levels": {"r²SCAN": {"highest_filled": {"eV": 0.07, "share_near_the_defect": 0.35}, "lowest_empty": {"eV": 4.64, "share_near_the_defect": 0.02}}}, "over_the_lowest_form_eV": {"r²SCAN": 1.12}}, {"form": "C", "emptiest_Hf_site_before_it_was_emptied": {"neighbours_A": {"O": [2.04, 2.05, 2.14, 2.14, 2.16, 2.24, 2.25]}, "next_atom_beyond_those_A": 3.31, "Voronoi_volume_A3": 9.2}, "nearest_atom_to_that_site_now_A": 2.08, "host_atoms_well_off_their_sites": 1, "levels": {"r²SCAN": {"highest_filled": {"eV": 0.25, "share_near_the_defect": 0.54}, "lowest_empty": {"eV": 4.61, "share_near_the_defect": 0.02}}}, "over_the_lowest_form_eV": {"r²SCAN": 1.18}}, {"form": "D", "emptiest_Hf_site_before_it_was_emptied": {"neighbours_A": {"O": [2.04, 2.05, 2.14, 2.14, 2.16, 2.24, 2.25]}, "next_atom_beyond_those_A": 3.31, "Voronoi_volume_A3": 9.2}, "nearest_atom_to_that_site_now_A": 2.12, "host_atoms_well_off_their_sites": 1, "levels": {"r²SCAN": {"highest_filled": {"eV": 0.2, "share_near_the_defect": 0.62}, "lowest_empty": {"eV": 4.63, "share_near_the_defect": 0.01}}}, "over_the_lowest_form_eV": {"r²SCAN": 1.72}}, {"form": "E", "emptiest_Hf_site_before_it_was_emptied": {"neighbours_A": {"O": [2.04, 2.05, 2.14, 2.14, 2.16, 2.24, 2.25]}, "next_atom_beyond_those_A": 3.31, "Voronoi_volume_A3": 9.2}, "nearest_atom_to_that_site_now_A": 2.16, "host_atoms_well_off_their_sites": 1, "levels": {"r²SCAN": {"highest_filled": {"eV": 0.35, "share_near_the_defect": 0.68}, "lowest_empty": {"eV": 4.62, "share_near_the_defect": 0.02}}}, "over_the_lowest_form_eV": {"r²SCAN": 2.38}}, {"form": "F", "emptiest_Hf_site_before_it_was_emptied": {"neighbours_A": {"O": [2.04, 2.05, 2.14, 2.14, 2.16, 2.24, 2.25]}, "next_atom_beyond_those_A": 3.31, "Voronoi_volume_A3": 9.2}, "nearest_atom_to_that_site_now_A": 2.03, "host_atoms_well_off_their_sites": 1, "levels": {"r²SCAN": {"highest_filled": {"eV": 0.19, "share_near_the_defect": 0.1}, "lowest_empty": {"eV": 4.63, "share_near_the_defect": 0.01}}}, "over_the_lowest_form_eV": {"r²SCAN": 3.02}}, {"form": "G", "emptiest_Hf_site_before_it_was_emptied": {"neighbours_A": {"O": [2.04, 2.05, 2.14, 2.14, 2.16, 2.24, 2.25]}, "next_atom_beyond_those_A": 3.31, "Voronoi_volume_A3": 9.2}, "nearest_atom_to_that_site_now_A": 2.08, "host_atoms_well_off_their_sites": 1, "levels": {"r²SCAN": {"highest_filled": {"eV": 0.31, "share_near_the_defect": 0.05}, "lowest_empty": {"eV": 4.63, "share_near_the_defect": 0.02}}}, "over_the_lowest_form_eV": {"r²SCAN": 4.44}}], "main_hops": [{"hop": 1, "between_forms": ["A", "B"], "atoms_that_move_A": [["Hf", 1.56]], "Hf_at_the_top": {"neighbours_A": {"O": [1.95, 1.98, 2.03, 2.13, 2.37]}, "next_atom_beyond_those_A": 2.69, "Voronoi_volume_A3": 10.4, "Bader_charge_e": 2.69}, "levels": {"r²SCAN": {"highest_filled": {"eV": 0.3, "share_near_the_defect": 0.73}, "lowest_empty": {"eV": 4.64, "share_near_the_defect": 0.02}}}, "top_over_its_two_ends_eV": {"r²SCAN": [1.86, 0.74]}, "top_over_the_lowest_form_eV": {"r²SCAN": 1.86}}, {"hop": 2, "between_forms": ["B", "B"], "atoms_that_move_A": [["Hf", 1.63]], "Hf_at_the_top": {"neighbours_A": {"O": [1.99, 1.99, 2.02, 2.02, 2.36, 2.36]}, "next_atom_beyond_those_A": 3.07, "Voronoi_volume_A3": 9.7, "Bader_charge_e": 2.67}, "levels": {"r²SCAN": {"highest_filled": {"eV": 0.11, "share_near_the_defect": 0.43}, "lowest_empty": {"eV": 4.63, "share_near_the_defect": 0.08}}}, "top_over_its_two_ends_eV": {"r²SCAN": [0.79, 0.79]}, "top_over_the_lowest_form_eV": {"r²SCAN": 1.91}}, {"hop": 3, "between_forms": ["A", "A"], "atoms_that_move_A": [["Hf", 2.9]], "Hf_at_the_top": {"neighbours_A": {"O": [1.86, 1.92, 2.0, 2.33]}, "next_atom_beyond_those_A": 2.75, "Voronoi_volume_A3": 11.4, "Bader_charge_e": 2.65}, "levels": {"r²SCAN": {"highest_filled": {"eV": 0.22, "share_near_the_defect": 0.61}, "lowest_empty": {"eV": 4.64, "share_near_the_defect": 0.01}}, "HSE06": {"highest_filled": {"eV": 0.23, "share_near_the_defect": 0.62}, "lowest_empty": {"eV": 5.73, "share_near_the_defect": 0.01}}}, "top_over_its_two_ends_eV": {"r²SCAN": [2.22, 2.22]}, "top_over_the_lowest_form_eV": {"r²SCAN": 2.22}}], "lowest_route_in_any_direction": {"hops_in_a_repeat": 4, "repeat_A": 5.29, "highest_hop": 3, "migration_barrier_eV": {"r²SCAN": 2.22, "HSE06": 2.23, "DD-PBE0": 2.22, "PBEsol": 2.15}}}], "at_the_boundary": [{"defect": "the Hf vacancy", "searched": {"PET-MAD": {"starts": 10, "forms": 13, "paths": 70}, "r²SCAN": {"forms": 13, "paths": 7, "further_tops_looked_at": 2}}, "forms": [{"form": "A", "emptiest_Hf_site_before_it_was_emptied": {"height_A": 1.13, "neighbours_A": {"O": [2.05, 2.06, 2.12, 2.18, 2.19, 2.19, 2.23]}, "next_atom_beyond_those_A": 3.3, "Voronoi_volume_A3": 9.3}, "nearest_atom_to_that_site_now_A": 2.14, "levels": {"r²SCAN": {"highest_filled": {"eV": 0.76, "share_near_the_defect": 0.7}, "lowest_empty": {"eV": 4.48, "share_near_the_defect": 0.0}}, "HSE06": {"highest_filled": {"eV": 0.82, "share_near_the_defect": 0.7}, "lowest_empty": {"eV": 5.57, "share_near_the_defect": 0.0}}}, "over_the_lowest_form_eV": {"r²SCAN": 0.0}}, {"form": "B", "emptiest_Hf_site_before_it_was_emptied": {"height_A": 3.92, "neighbours_A": {"O": [2.04, 2.05, 2.14, 2.14, 2.16, 2.24, 2.25]}, "next_atom_beyond_those_A": 3.3, "Voronoi_volume_A3": 9.2}, "nearest_atom_to_that_site_now_A": 2.14, "levels": {"r²SCAN": {"highest_filled": {"eV": 0.72, "share_near_the_defect": 0.69}, "lowest_empty": {"eV": 4.42, "share_near_the_defect": 0.0}}}, "over_the_lowest_form_eV": {"r²SCAN": 0.21}}, {"form": "C", "emptiest_Hf_site_before_it_was_emptied": {"height_A": 1.13, "neighbours_A": {"O": [2.05, 2.06, 2.12, 2.18, 2.19, 2.19, 2.23]}, "next_atom_beyond_those_A": 3.3, "Voronoi_volume_A3": 9.3}, "nearest_atom_to_that_site_now_A": 2.08, "host_atoms_well_off_their_sites": 2, "levels": {"r²SCAN": {"highest_filled": {"eV": 0.67, "share_near_the_defect": 0.45}, "lowest_empty": {"eV": 4.52, "share_near_the_defect": 0.0}}}, "over_the_lowest_form_eV": {"r²SCAN": 0.95}}, {"form": "D", "emptiest_Hf_site_before_it_was_emptied": {"height_A": 1.13, "neighbours_A": {"O": [2.05, 2.06, 2.12, 2.18, 2.19, 2.19, 2.23]}, "next_atom_beyond_those_A": 3.3, "Voronoi_volume_A3": 9.3}, "nearest_atom_to_that_site_now_A": 2.18, "host_atoms_well_off_their_sites": 1, "levels": {"r²SCAN": {"highest_filled": {"eV": 0.59, "share_near_the_defect": 0.58}, "lowest_empty": {"eV": 4.51, "share_near_the_defect": 0.0}}}, "over_the_lowest_form_eV": {"r²SCAN": 1.22}}, {"form": "E", "emptiest_Hf_site_before_it_was_emptied": {"height_A": 1.13, "neighbours_A": {"O": [2.05, 2.06, 2.12, 2.18, 2.19, 2.19, 2.23]}, "next_atom_beyond_those_A": 3.3, "Voronoi_volume_A3": 9.3}, "nearest_atom_to_that_site_now_A": 2.08, "host_atoms_well_off_their_sites": 1, "levels": {"r²SCAN": {"highest_filled": {"eV": 0.6, "share_near_the_defect": 0.41}, "lowest_empty": {"eV": 4.5, "share_near_the_defect": 0.0}}}, "over_the_lowest_form_eV": {"r²SCAN": 1.35}}, {"form": "F", "emptiest_Hf_site_before_it_was_emptied": {"height_A": 3.92, "neighbours_A": {"O": [2.04, 2.05, 2.14, 2.14, 2.16, 2.24, 2.25]}, "next_atom_beyond_those_A": 3.3, "Voronoi_volume_A3": 9.2}, "nearest_atom_to_that_site_now_A": 2.07, "host_atoms_well_off_their_sites": 1, "levels": {"r²SCAN": {"highest_filled": {"eV": 0.63, "share_near_the_defect": 0.47}, "lowest_empty": {"eV": 4.43, "share_near_the_defect": 0.0}}}, "over_the_lowest_form_eV": {"r²SCAN": 1.45}}, {"form": "G", "emptiest_Hf_site_before_it_was_emptied": {"height_A": 3.92, "neighbours_A": {"O": [2.04, 2.05, 2.14, 2.14, 2.16, 2.24, 2.25]}, "next_atom_beyond_those_A": 3.3, "Voronoi_volume_A3": 9.2}, "nearest_atom_to_that_site_now_A": 2.19, "host_atoms_well_off_their_sites": 1, "levels": {"r²SCAN": {"highest_filled": {"eV": 0.52, "share_near_the_defect": 0.27}, "lowest_empty": {"eV": 4.44, "share_near_the_defect": 0.0}}}, "over_the_lowest_form_eV": {"r²SCAN": 1.54}}, {"form": "H", "emptiest_Hf_site_before_it_was_emptied": {"height_A": 1.13, "neighbours_A": {"O": [2.05, 2.06, 2.12, 2.18, 2.19, 2.19, 2.23]}, "next_atom_beyond_those_A": 3.3, "Voronoi_volume_A3": 9.3}, "nearest_atom_to_that_site_now_A": 2.11, "host_atoms_well_off_their_sites": 1, "levels": {"r²SCAN": {"highest_filled": {"eV": 0.69, "share_near_the_defect": 0.66}, "lowest_empty": {"eV": 4.53, "share_near_the_defect": 0.0}}}, "over_the_lowest_form_eV": {"r²SCAN": 1.95}}], "main_hops": [{"hop": 1, "between_forms": ["F", "B"], "atoms_that_move_A": [["Hf", 1.32]], "Hf_at_the_top": {"height_A": 3.68, "neighbours_A": {"O": [1.95, 1.99, 2.07, 2.08, 2.16]}, "next_atom_beyond_those_A": 2.75, "Voronoi_volume_A3": 9.9, "Bader_charge_e": 2.69}, "levels": {"r²SCAN": {"highest_filled": {"eV": 0.59, "share_near_the_defect": 0.67}, "lowest_empty": {"eV": 4.43, "share_near_the_defect": 0.0}}}, "top_over_its_two_ends_eV": {"r²SCAN": [0.11, 1.35]}, "top_over_the_lowest_form_eV": {"r²SCAN": 1.56}}, {"hop": 2, "between_forms": ["A", "D"], "atoms_that_move_A": [["Hf", 1.54]], "Hf_at_the_top": {"height_A": 3.42, "neighbours_A": {"O": [1.95, 1.97, 2.03, 2.11, 2.38]}, "next_atom_beyond_those_A": 2.71, "Voronoi_volume_A3": 10.4, "Bader_charge_e": 2.69}, "levels": {"r²SCAN": {"highest_filled": {"eV": 0.77, "share_near_the_defect": 0.75}, "lowest_empty": {"eV": 4.5, "share_near_the_defect": 0.0}}}, "top_over_its_two_ends_eV": {"r²SCAN": [1.93, 0.71]}, "top_over_the_lowest_form_eV": {"r²SCAN": 1.93}}, {"hop": 3, "between_forms": ["A", "B"], "atoms_that_move_A": [["Hf", 2.87]], "Hf_at_the_top": {"height_A": 2.39, "neighbours_A": {"O": [1.88, 1.96, 2.01]}, "next_atom_beyond_those_A": 2.35, "Voronoi_volume_A3": 11.5, "Bader_charge_e": 2.67}, "levels": {"r²SCAN": {"highest_filled": {"eV": 0.63, "share_near_the_defect": 0.57}, "lowest_empty": {"eV": 4.46, "share_near_the_defect": 0.0}}}, "top_over_its_two_ends_eV": {"r²SCAN": [2.05, 1.84]}, "top_over_the_lowest_form_eV": {"r²SCAN": 2.05}}, {"hop": 4, "between_forms": ["G", "B"], "atoms_that_move_A": [["Hf", 1.54]], "Hf_at_the_top": {"height_A": 1.57, "neighbours_A": {"O": [1.93, 1.98, 2.07, 2.13]}, "next_atom_beyond_those_A": 2.38, "Voronoi_volume_A3": 10.3, "Bader_charge_e": 2.69}, "levels": {"r²SCAN": {"highest_filled": {"eV": 0.71, "share_near_the_defect": 0.72}, "lowest_empty": {"eV": 4.44, "share_near_the_defect": 0.0}}, "HSE06": {"highest_filled": {"eV": 0.74, "share_near_the_defect": 0.71}, "lowest_empty": {"eV": 5.52, "share_near_the_defect": 0.0}}}, "top_over_its_two_ends_eV": {"r²SCAN": [0.58, 1.9]}, "top_over_the_lowest_form_eV": {"r²SCAN": 2.11}}, {"hop": 5, "between_forms": ["D", "G"], "atoms_that_move_A": [["Hf", 1.67]], "Hf_at_the_top": {"height_A": 2.52, "neighbours_A": {"O": [1.99, 1.99, 2.02, 2.02, 2.3, 2.4]}, "next_atom_beyond_those_A": 3.07, "Voronoi_volume_A3": 9.6, "Bader_charge_e": 2.67}, "levels": {"r²SCAN": {"highest_filled": {"eV": 0.55, "share_near_the_defect": 0.54}, "lowest_empty": {"eV": 4.46, "share_near_the_defect": 0.0}}, "HSE06": {"highest_filled": {"eV": 0.6, "share_near_the_defect": 0.53}, "lowest_empty": {"eV": 5.55, "share_near_the_defect": 0.0}}}, "top_over_its_two_ends_eV": {"r²SCAN": [0.9, 0.58]}, "top_over_the_lowest_form_eV": {"r²SCAN": 2.12}}, {"hop": 6, "between_forms": ["A", "A"], "atoms_that_move_A": [["Hf", 3.24]], "Hf_at_the_top": {"height_A": 1.48, "neighbours_A": {"O": [1.89, 1.94, 1.99]}, "next_atom_beyond_those_A": 2.57, "Voronoi_volume_A3": 12.0, "Bader_charge_e": 2.62}, "levels": {"r²SCAN": {"highest_filled": {"eV": 0.58, "share_near_the_defect": 0.62}, "lowest_empty": {"eV": 4.5, "share_near_the_defect": 0.0}}}, "top_over_its_two_ends_eV": {"r²SCAN": [3.04, 3.04]}, "top_over_the_lowest_form_eV": {"r²SCAN": 3.04}}, {"hop": 7, "between_forms": ["B", "F"], "atoms_that_move_A": [["Hf", 2.34]], "Hf_at_the_top": {"height_A": 3.44, "neighbours_A": {"O": [1.94, 1.96, 1.97]}, "next_atom_beyond_those_A": 2.35, "Voronoi_volume_A3": 11.4, "Bader_charge_e": 2.64}, "levels": {"r²SCAN": {"highest_filled": {"eV": 0.57, "share_near_the_defect": 0.58}, "lowest_empty": {"eV": 4.42, "share_near_the_defect": 0.0}}, "HSE06": {"highest_filled": {"eV": 0.63, "share_near_the_defect": 0.58}, "lowest_empty": {"eV": 5.5, "share_near_the_defect": 0.0}}}, "top_over_its_two_ends_eV": {"r²SCAN": [3.09, 1.85]}, "top_over_the_lowest_form_eV": {"r²SCAN": 3.3}}], "lowest_route_along_[010]": {"hops_in_a_repeat": 5, "repeat_A": {"[010]": 5.18, "[001]": 5.29}, "highest_hop": 7, "migration_barrier_eV": {"r²SCAN": 3.3, "HSE06": 3.39, "DD-PBE0": 3.37, "PBEsol": 3.14}}, "lowest_route_along_[001]": {"hops_in_a_repeat": 4, "repeat_A": {"[010]": 0.0, "[001]": 5.3}, "highest_hop": 5, "migration_barrier_eV": {"r²SCAN": 2.12, "HSE06": 2.11, "DD-PBE0": 2.1, "PBEsol": 2.04}}}], "result": {"in the perfect crystal": {"migration_barrier_eV": {"r²SCAN": 2.22, "HSE06": 2.23, "DD-PBE0": 2.22, "PBEsol": 2.15}}, "along [010]": {"migration_barrier_eV": {"r²SCAN": 3.3, "HSE06": 3.39, "DD-PBE0": 3.37, "PBEsol": 3.14}}, "along [001]": {"migration_barrier_eV": {"r²SCAN": 2.12, "HSE06": 2.11, "DD-PBE0": 2.1, "PBEsol": 2.04}}, "easiest_direction_less_the_perfect_crystal_eV": {"r²SCAN": -0.1, "HSE06": -0.12, "DD-PBE0": -0.12, "PBEsol": -0.11}, "agreement": "The methods agree on the sign. In r²SCAN, HSE06, DD-PBE0 and PBEsol the migration barrier is lower along the boundary. They span 0.02 eV, or 17% of the largest. A charged cell gives no segregation energy, so this doesn't say whether the boundary carries more or less than the crystal. A barrier can be higher only because the defect is bound.", "log10_rates": {"about": "The common logarithm of (kT/h) exp(−E/kT), per second, with that migration barrier as E. The prefactor is assumed, and entropies and correlation are left out, so it may be off by a few powers of ten. It's for a defect that is already there.", "at_400_C": {"easiest direction": {"r²SCAN": -2.7, "HSE06": -2.7, "DD-PBE0": -2.6, "PBEsol": -2.1, "spread": 0.6}, "perfect crystal": {"r²SCAN": -3.5, "HSE06": -3.5, "DD-PBE0": -3.5, "PBEsol": -2.9, "spread": 0.6}}, "at_1000_C": {"easiest direction": {"r²SCAN": 5.0, "HSE06": 5.1, "DD-PBE0": 5.1, "PBEsol": 5.3, "spread": 0.3}, "perfect crystal": {"r²SCAN": 4.6, "HSE06": 4.6, "DD-PBE0": 4.6, "PBEsol": 4.9, "spread": 0.3}}}}, "structures": {"of": "the Hf vacancy, at the boundary, relaxed in r²SCAN", "cell_A": [[10.3634, 5.2949, 0.0], [0.0, 10.5898, 0.0], [0.0, 0.0, 30.2967]], "boundary_at_z_A": 15.15, "symbols": "O O O O O O O O O O O O O O O O Hf Hf Hf Hf Hf Hf Hf Hf Hf Hf Hf Hf Hf Hf Hf Hf O O O O O O O O O O O O O O O O O O O O O O O O O O O O O O O O O O O O O O O O O O O O O O O O O O O O O O O O O O O O O O O O O O O O O O O O O O O O O O O O O O O O O O O O O O O O O O O O O O O O O O O O O O O O O O O O O O O O O O O O O O O O O O O O O O O O O O O O O O O O O O O O O O O O O O O O O O O O O O O O O O O O O O O O O O O O O O O O Hf Hf Hf Hf Hf Hf Hf Hf Hf Hf Hf Hf Hf Hf Hf Hf Hf Hf Hf Hf Hf Hf Hf Hf Hf Hf Hf Hf Hf Hf Hf Hf Hf Hf Hf Hf Hf Hf Hf Hf Hf Hf Hf Hf Hf Hf Hf Hf Hf Hf Hf Hf Hf Hf Hf Hf Hf Hf Hf Hf Hf Hf Hf Hf Hf Hf Hf Hf Hf Hf Hf Hf Hf Hf Hf Hf Hf Hf Hf", "lowest_form_A": [[1.28, 3.95, 0.27], [1.31, 1.3, 0.27], [3.9, 1.3, 30.03], [3.87, 3.95, 30.03], [1.28, 9.24, 0.27], [1.31, 6.6, 0.27], [3.9, 6.6, 30.03], [3.87, 9.24, 30.03], [6.46, 9.24, 0.27], [6.49, 6.6, 0.27], [9.08, 6.6, 30.03], [9.05, 9.24, 30.03], [6.46, 14.54, 0.27], [6.49, 11.89, 0.27], [9.08, 11.89, 30.03], [9.05, 14.54, 30.03], [4.97, 0.0, 1.13], [2.8, 2.65, 1.13], [2.38, 0.0, 29.16], [0.21, 2.65, 29.16], [4.97, 5.3, 1.13], [2.8, 7.95, 1.13], [2.38, 5.3, 29.16], [0.21, 7.95, 29.16], [10.15, 5.3, 1.13], [7.99, 7.95, 1.13], [7.56, 5.3, 29.16], [5.4, 7.95, 29.16], [10.15, 10.6, 1.13], [7.99, 13.24, 1.13], [7.56, 10.6, 29.16], [5.4, 13.24, 29.16], [4.31, 1.72, 2.17], [3.46, 4.37, 2.17], [1.72, 2.61, 2.86], [0.87, 5.26, 2.86], [3.86, 0.34, 4.77], [3.92, 2.99, 4.77], [1.34, 0.49, 5.29], [1.25, 3.14, 5.29], [4.33, 0.88, 7.2], [3.44, 3.53, 7.2], [0.88, 4.41, 7.89], [1.71, 1.76, 7.9], [3.86, 4.78, 9.8], [3.92, 2.14, 9.81], [1.35, 4.92, 10.33], [1.26, 2.27, 10.32], [3.41, 2.72, 12.24], [4.39, 0.09, 12.21], [0.78, 3.18, 12.99], [1.85, 0.77, 13.01], [3.88, 1.34, 14.89], [3.89, 4.0, 14.86], [1.38, 3.87, 15.55], [1.29, 1.32, 15.42], [4.27, 0.94, 17.34], [3.52, 3.59, 17.37], [1.72, 0.04, 18.03], [0.86, 2.69, 18.05], [3.94, 4.95, 19.96], [3.84, 2.3, 19.96], [1.27, 4.8, 20.49], [1.32, 2.15, 20.48], [4.31, 1.77, 22.39], [3.47, 4.42, 22.39], [0.86, 3.53, 23.09], [1.74, 0.89, 23.08], [3.93, 0.49, 25.0], [3.84, 3.14, 25.0], [1.26, 0.35, 25.51], [1.33, 2.99, 25.52], [3.46, 5.26, 27.43], [4.31, 2.61, 27.43], [0.88, 4.37, 28.11], [1.72, 1.72, 28.11], [4.31, 7.02, 2.17], [3.46, 9.66, 2.18], [1.72, 7.9, 2.86], [0.87, 10.55, 2.86], [3.85, 5.64, 4.77], [3.92, 8.28, 4.77], [1.34, 5.78, 5.28], [1.25, 8.43, 5.29], [4.33, 6.18, 7.2], [3.44, 8.83, 7.2], [0.87, 9.7, 7.92], [1.72, 7.05, 7.91], [3.84, 10.1, 9.81], [3.93, 7.46, 9.79], [1.34, 10.22, 10.35], [1.24, 7.57, 10.34], [3.42, 8.05, 12.22], [4.41, 5.37, 12.21], [0.81, 8.81, 12.97], [1.88, 6.17, 12.99], [3.97, 6.64, 14.83], [3.84, 9.28, 14.88], [1.24, 9.32, 15.41], [1.47, 6.8, 15.63], [4.28, 6.23, 17.32], [3.47, 8.88, 17.35], [1.75, 5.34, 18.06], [0.83, 8.0, 18.1], [3.94, 10.24, 19.95], [3.83, 7.59, 19.95], [1.27, 10.1, 20.48], [1.33, 7.45, 20.51], [4.31, 7.07, 22.39], [3.47, 9.71, 22.38], [0.85, 8.83, 23.09], [1.74, 6.18, 23.09], [3.93, 5.79, 25.0], [3.84, 8.44, 25.0], [1.26, 5.64, 25.52], [1.33, 8.29, 25.52], [3.46, 10.55, 27.43], [4.31, 7.9, 27.43], [0.88, 9.66, 28.11], [1.72, 7.02, 28.11], [9.49, 7.02, 2.17], [8.64, 9.67, 2.17], [6.9, 7.9, 2.86], [6.05, 10.55, 2.86], [9.04, 5.64, 4.77], [9.1, 8.28, 4.76], [6.52, 5.78, 5.29], [6.43, 8.43, 5.29], [9.52, 6.19, 7.2], [8.61, 8.83, 7.18], [6.05, 9.7, 7.91], [6.9, 7.04, 7.91], [9.01, 10.12, 9.68], [9.09, 7.44, 9.81], [6.52, 10.22, 10.34], [6.42, 7.57, 10.34], [8.52, 8.03, 12.22], [9.56, 5.38, 12.22], [6.0, 8.83, 12.99], [6.96, 6.16, 12.98], [9.1, 6.63, 14.85], [8.93, 9.21, 14.95], [6.4, 9.3, 15.44], [6.52, 6.65, 15.44], [9.46, 6.26, 17.33], [8.72, 8.92, 17.4], [6.91, 5.33, 18.02], [6.04, 7.98, 18.02], [9.12, 10.25, 19.98], [9.01, 7.6, 19.96], [6.45, 10.1, 20.48], [6.5, 7.44, 20.47], [9.48, 7.06, 22.39], [8.65, 9.71, 22.4], [6.04, 8.83, 23.08], [6.91, 6.18, 23.08], [9.11, 5.79, 25.0], [9.02, 8.44, 25.0], [6.44, 5.64, 25.51], [6.51, 8.29, 25.51], [8.64, 10.55, 27.43], [9.49, 7.9, 27.43], [6.06, 9.66, 28.11], [6.9, 7.02, 28.11], [9.49, 12.31, 2.17], [8.64, 14.96, 2.17], [6.9, 13.2, 2.86], [6.05, 15.84, 2.86], [9.03, 10.93, 4.76], [9.1, 13.58, 4.77], [6.52, 11.08, 5.29], [6.43, 13.72, 5.29], [9.53, 11.49, 7.18], [8.62, 14.13, 7.2], [6.05, 15.0, 7.9], [6.9, 12.35, 7.9], [9.04, 15.39, 9.81], [9.1, 12.76, 9.81], [6.54, 15.53, 10.34], [6.41, 12.89, 10.32], [8.56, 13.33, 12.23], [9.54, 10.68, 12.09], [6.0, 14.11, 12.98], [6.93, 11.47, 12.99], [8.94, 12.06, 15.04], [9.04, 14.62, 14.85], [6.47, 14.58, 15.43], [6.42, 11.92, 15.41], [9.49, 11.51, 17.39], [8.69, 14.2, 17.35], [6.91, 10.63, 18.02], [6.06, 13.26, 18.02], [9.12, 15.54, 19.95], [9.01, 12.9, 19.97], [6.46, 15.38, 20.47], [6.5, 12.74, 20.47], [9.49, 12.36, 22.39], [8.65, 15.01, 22.38], [6.04, 14.12, 23.08], [6.91, 11.48, 23.09], [9.11, 11.08, 25.0], [9.02, 13.73, 25.0], [6.44, 10.94, 25.52], [6.51, 13.59, 25.51], [8.64, 15.85, 27.43], [9.49, 13.2, 27.43], [6.06, 14.96, 28.11], [6.9, 12.31, 28.11], [2.38, 4.36, 3.93], [0.21, 1.71, 3.93], [2.81, 1.78, 6.2], [4.96, 4.42, 6.2], [2.37, 3.5, 9.0], [0.21, 0.88, 9.01], [2.8, 0.93, 11.25], [4.96, 3.57, 11.24], [2.33, 2.67, 14.04], [2.72, 5.29, 16.19], [4.95, 2.65, 16.25], [0.21, 0.96, 19.01], [2.38, 3.59, 19.02], [4.97, 3.52, 21.3], [2.81, 0.87, 21.3], [0.22, 1.78, 24.09], [2.38, 4.42, 24.1], [4.97, 4.36, 26.36], [2.8, 1.71, 26.36], [2.38, 9.65, 3.94], [0.21, 7.0, 3.93], [2.8, 7.07, 6.21], [4.96, 9.71, 6.21], [2.37, 8.79, 9.0], [0.2, 6.13, 9.01], [2.78, 6.23, 11.3], [4.96, 8.88, 11.23], [0.23, 10.6, 14.0], [2.31, 7.83, 13.99], [2.78, 10.57, 16.23], [4.94, 7.93, 16.23], [0.23, 6.23, 19.05], [2.36, 8.88, 19.04], [4.97, 8.81, 21.29], [2.81, 6.16, 21.3], [0.22, 7.07, 24.1], [2.38, 9.72, 24.09], [4.97, 9.65, 26.36], [2.81, 7.01, 26.36], [7.56, 9.65, 3.93], [5.39, 7.0, 3.94], [7.99, 7.07, 6.2], [10.15, 9.72, 6.2], [7.58, 8.81, 9.0], [5.38, 6.16, 9.0], [8.0, 6.24, 11.24], [10.16, 8.94, 11.41], [5.38, 10.59, 14.02], [7.57, 7.96, 14.04], [8.04, 10.59, 16.21], [10.16, 8.01, 16.19], [5.39, 6.23, 19.0], [7.56, 8.89, 19.02], [10.15, 8.81, 21.3], [7.98, 6.17, 21.29], [5.4, 7.07, 24.09], [7.56, 9.72, 24.1], [10.15, 9.65, 26.36], [7.99, 7.01, 26.36], [7.56, 14.94, 3.94], [5.4, 12.3, 3.93], [8.0, 12.36, 6.2], [10.15, 15.02, 6.21], [7.55, 14.1, 8.99], [5.4, 11.45, 9.0], [8.02, 11.5, 11.25], [10.13, 14.15, 11.24], [5.41, 15.88, 14.01], [7.57, 13.21, 14.04], [8.02, 15.89, 16.24], [10.16, 13.19, 16.23], [5.41, 11.52, 19.02], [7.57, 14.18, 19.02], [10.15, 14.11, 21.3], [7.99, 11.46, 21.3], [5.4, 12.37, 24.1], [7.56, 15.02, 24.09], [10.15, 14.95, 26.36], [7.99, 12.3, 26.36]], "top_of_the_easiest_route_A": [[1.28, 3.95, 0.27], [1.31, 1.3, 0.27], [3.9, 1.3, 30.03], [3.87, 3.95, 30.03], [1.28, 9.24, 0.27], [1.31, 6.6, 0.27], [3.9, 6.6, 30.03], [3.87, 9.24, 30.03], [6.46, 9.24, 0.27], [6.49, 6.6, 0.27], [9.08, 6.6, 30.03], [9.05, 9.24, 30.03], [6.46, 14.54, 0.27], [6.49, 11.89, 0.27], [9.08, 11.89, 30.03], [9.05, 14.54, 30.03], [4.97, 0.0, 1.13], [2.8, 2.65, 1.13], [2.38, 0.0, 29.16], [0.21, 2.65, 29.16], [4.97, 5.3, 1.13], [2.8, 7.95, 1.13], [2.38, 5.3, 29.16], [0.21, 7.95, 29.16], [10.15, 5.3, 1.13], [7.99, 7.95, 1.13], [7.56, 5.3, 29.16], [5.4, 7.95, 29.16], [10.15, 10.6, 1.13], [7.99, 13.24, 1.13], [7.56, 10.6, 29.16], [5.4, 13.24, 29.16], [4.3, 1.72, 2.17], [3.46, 4.37, 2.17], [1.71, 2.6, 2.85], [0.87, 5.25, 2.86], [3.84, 0.32, 4.76], [3.9, 2.97, 4.78], [1.32, 0.47, 5.28], [1.23, 3.12, 5.28], [4.28, 0.84, 7.2], [3.43, 3.5, 7.21], [0.85, 4.39, 7.92], [1.68, 1.74, 7.9], [3.84, 4.76, 9.82], [3.9, 2.12, 9.79], [1.34, 4.84, 10.37], [1.25, 2.24, 10.35], [3.43, 2.72, 12.23], [4.41, 0.07, 12.22], [0.78, 3.22, 12.96], [1.93, 0.78, 13.04], [3.98, 1.4, 14.89], [3.92, 4.04, 14.86], [1.41, 3.95, 15.53], [1.35, 1.4, 15.41], [4.35, 0.99, 17.34], [3.57, 3.63, 17.37], [1.8, 0.12, 18.05], [0.9, 2.74, 18.04], [3.98, 4.99, 19.96], [3.88, 2.34, 19.95], [1.31, 4.84, 20.47], [1.36, 2.19, 20.48], [4.34, 1.8, 22.38], [3.5, 4.44, 22.38], [0.88, 3.56, 23.08], [1.76, 0.91, 23.08], [3.95, 0.51, 24.99], [3.86, 3.16, 24.99], [1.28, 0.36, 25.5], [1.35, 3.01, 25.51], [3.47, 5.26, 27.42], [4.32, 2.62, 27.42], [0.88, 4.37, 28.11], [1.72, 1.72, 28.11], [4.3, 7.01, 2.18], [3.46, 9.65, 2.18], [1.71, 7.89, 2.86], [0.87, 10.54, 2.85], [3.85, 5.62, 4.79], [3.88, 8.26, 4.81], [1.33, 5.77, 5.3], [1.23, 8.41, 5.3], [4.3, 6.15, 7.23], [3.39, 8.8, 7.27], [0.83, 9.64, 7.92], [1.66, 7.03, 7.99], [3.87, 10.03, 9.83], [3.88, 7.4, 9.85], [1.44, 10.26, 10.28], [1.15, 7.4, 10.54], [3.45, 8.01, 12.27], [4.36, 5.35, 12.26], [0.88, 8.8, 13.19], [1.8, 6.26, 13.03], [4.04, 6.68, 14.84], [3.92, 9.35, 14.91], [1.34, 9.42, 15.5], [1.58, 6.89, 15.62], [4.34, 6.28, 17.33], [3.54, 8.94, 17.35], [1.78, 5.38, 18.04], [0.87, 8.07, 18.06], [3.99, 10.28, 19.95], [3.87, 7.63, 19.94], [1.31, 10.13, 20.47], [1.36, 7.48, 20.47], [4.34, 7.1, 22.37], [3.5, 9.74, 22.37], [0.89, 8.85, 23.07], [1.76, 6.21, 23.08], [3.95, 5.81, 24.99], [3.86, 8.45, 24.98], [1.28, 5.66, 25.5], [1.35, 8.3, 25.51], [3.47, 10.56, 27.42], [4.32, 7.92, 27.42], [0.88, 9.67, 28.11], [1.72, 7.02, 28.11], [9.49, 7.02, 2.17], [8.64, 9.66, 2.17], [6.89, 7.89, 2.85], [6.05, 10.54, 2.85], [9.02, 5.62, 4.75], [9.09, 8.27, 4.76], [6.51, 5.76, 5.3], [6.4, 8.4, 5.28], [9.52, 6.17, 7.17], [8.6, 8.8, 7.18], [6.03, 9.66, 7.89], [6.89, 7.01, 7.9], [8.98, 10.04, 9.73], [9.11, 7.46, 9.83], [6.48, 10.18, 10.31], [6.4, 7.54, 10.33], [8.47, 8.12, 12.18], [9.6, 5.65, 12.25], [6.0, 8.84, 13.01], [6.97, 6.18, 12.99], [9.13, 6.7, 14.87], [8.99, 9.27, 14.9], [6.47, 9.36, 15.44], [6.56, 6.7, 15.45], [9.52, 6.31, 17.33], [8.77, 8.98, 17.37], [6.96, 5.38, 18.02], [6.11, 8.02, 18.03], [9.16, 10.3, 19.94], [9.06, 7.64, 19.95], [6.5, 10.13, 20.45], [6.54, 7.48, 20.47], [9.52, 7.1, 22.38], [8.68, 9.75, 22.37], [6.07, 8.85, 23.07], [6.94, 6.2, 23.07], [9.13, 5.81, 24.99], [9.04, 8.45, 24.99], [6.46, 5.66, 25.5], [6.53, 8.3, 25.51], [8.65, 10.56, 27.42], [9.5, 7.91, 27.42], [6.06, 9.66, 28.11], [6.9, 7.02, 28.11], [9.49, 12.31, 2.17], [8.64, 14.96, 2.17], [6.89, 13.18, 2.85], [6.05, 15.84, 2.86], [9.02, 10.92, 4.76], [9.08, 13.56, 4.76], [6.5, 11.05, 5.29], [6.41, 13.7, 5.28], [9.5, 11.46, 7.18], [8.58, 14.11, 7.18], [6.04, 14.97, 7.93], [6.83, 12.33, 7.87], [8.9, 15.52, 9.67], [8.93, 12.6, 9.66], [6.48, 15.49, 10.39], [6.38, 12.84, 10.34], [8.59, 13.25, 12.21], [9.54, 10.7, 12.01], [6.03, 14.13, 12.96], [6.95, 11.48, 12.96], [9.29, 12.14, 14.65], [9.07, 14.69, 14.84], [6.5, 14.64, 15.42], [6.61, 12.0, 15.41], [9.55, 11.61, 17.25], [8.73, 14.24, 17.32], [6.98, 10.68, 17.99], [6.11, 13.32, 18.02], [9.16, 15.59, 19.95], [9.06, 12.93, 19.94], [6.49, 15.42, 20.46], [6.55, 12.78, 20.46], [9.52, 12.4, 22.37], [8.68, 15.04, 22.37], [6.07, 14.14, 23.07], [6.94, 11.5, 23.07], [9.13, 11.1, 24.99], [9.04, 13.75, 24.98], [6.46, 10.95, 25.5], [6.53, 13.6, 25.51], [8.65, 15.85, 27.42], [9.5, 13.21, 27.42], [6.06, 14.96, 28.11], [6.9, 12.31, 28.11], [2.37, 4.35, 3.94], [0.2, 1.7, 3.93], [2.77, 1.76, 6.21], [4.95, 4.39, 6.22], [2.33, 3.46, 8.99], [0.18, 0.77, 9.06], [2.81, 0.89, 11.22], [4.95, 3.56, 11.22], [2.36, 2.71, 14.0], [2.78, 5.33, 16.19], [5.01, 2.71, 16.24], [0.26, 1.0, 19.01], [2.42, 3.62, 19.02], [5.01, 3.55, 21.29], [2.84, 0.9, 21.29], [0.24, 1.8, 24.09], [2.4, 4.45, 24.09], [4.98, 4.37, 26.36], [2.82, 1.72, 26.36], [2.36, 9.63, 3.94], [0.2, 6.99, 3.94], [2.77, 7.06, 6.27], [4.91, 9.67, 6.21], [2.27, 8.76, 9.1], [0.14, 6.12, 9.05], [2.82, 6.19, 11.24], [4.96, 8.84, 11.24], [0.23, 10.68, 13.9], [2.53, 8.01, 14.13], [2.83, 10.67, 16.24], [5.03, 7.98, 16.27], [0.26, 6.29, 19.0], [2.42, 8.93, 19.03], [5.01, 8.84, 21.29], [2.84, 6.2, 21.3], [0.24, 7.1, 24.09], [2.4, 9.74, 24.08], [4.98, 9.67, 26.36], [2.82, 7.02, 26.36], [7.54, 9.63, 3.94], [5.38, 6.98, 3.95], [7.99, 7.03, 6.19], [10.13, 9.7, 6.2], [7.55, 8.76, 8.97], [5.4, 6.11, 9.0], [8.04, 6.19, 11.21], [10.16, 8.81, 11.31], [5.44, 10.63, 13.99], [7.61, 8.0, 14.0], [8.12, 10.62, 16.16], [10.22, 8.06, 16.17], [5.44, 6.26, 19.02], [7.62, 8.94, 19.01], [10.19, 8.85, 21.29], [8.02, 6.2, 21.29], [5.42, 7.09, 24.09], [7.58, 9.74, 24.09], [10.16, 9.67, 26.36], [8.0, 7.02, 26.36], [7.55, 14.93, 3.93], [5.38, 12.28, 3.94], [7.96, 12.34, 6.21], [10.12, 14.99, 6.21], [7.62, 14.1, 9.03], [5.35, 11.42, 8.94], [7.88, 11.49, 11.09], [10.37, 12.4, 12.63], [5.45, 15.91, 14.0], [7.57, 13.28, 13.99], [8.06, 15.96, 16.23], [10.26, 13.31, 16.18], [5.47, 11.56, 19.01], [7.62, 14.22, 19.0], [10.19, 14.15, 21.29], [8.02, 11.5, 21.3], [5.42, 12.39, 24.09], [7.58, 15.04, 24.09], [10.16, 14.96, 26.36], [8.0, 12.31, 26.36]]}, "run_times": ["search for forms and paths on the learned potential PET-MAD (287 atoms): 5,517 s on 16 vCPUs (Intel Xeon).", "r²SCAN relaxations of forms, paths and saddles in the DFT code, 21 runs (287 atoms): 27 to 100 s each on one H100.", "search for forms and paths on the learned potential PET-MAD, 9 runs (239 to 287 atoms): 3 to 7,887 s each on 8 vCPUs (AMD EPYC, Intel Xeon).", "r²SCAN single point, with a search for lower electronic states, in the DFT code, 26 runs (239 to 287 atoms): 25 to 55 s each on one H100.", "HSE06 stresses of the perfect crystal, for its lattice, in the DFT code (12 atoms): 42 s on 16 vCPUs (AMD EPYC).", "HSE06 single point, with a search for lower electronic states, in the DFT code, 7 runs (239 to 288 atoms): 84 to 131 s each on one H100.", "r²SCAN electronic permittivity of the perfect crystal (12 atoms): 29 s on 16 vCPUs (AMD EPYC).", "DD-PBE0 stresses of the perfect crystal, for its lattice, in the DFT code (12 atoms): 34 s on 16 vCPUs (AMD EPYC).", "DD-PBE0 single point, with a search for lower electronic states, in the DFT code, 7 runs (239 to 288 atoms): 94 to 162 s each on one H100.", "PBEsol stresses of the perfect crystal, for its lattice, in the DFT code (12 atoms): 10 s on 16 vCPUs (AMD EPYC).", "PBEsol single point, with a search for lower electronic states, in the DFT code, 6 runs (239 to 287 atoms): 19 to 22 s each on one H100.", "r²SCAN single point, with a search for lower electronic states, in the DFT code (288 atoms): 37 s on one H200.", "PBEsol single point, with a search for lower electronic states, in the DFT code, 2 runs (240 to 288 atoms): 21 to 22 s each on one H200.", "r²SCAN band edges of the perfect crystal (12 atoms): 5 s on 16 vCPUs (AMD EPYC).", "HSE06 band edges of the perfect crystal (12 atoms): 14 s on 16 vCPUs (AMD EPYC).", "DD-PBE0 band edges of the perfect crystal (12 atoms): 16 s on 16 vCPUs (AMD EPYC).", "PBEsol band edges of the perfect crystal (12 atoms): 4 s on 16 vCPUs (AMD EPYC).", "r²SCAN relaxations of forms, paths and saddles in the DFT code, 17 runs (239 atoms): 137 to 2,937 s each on 16 vCPUs (AMD EPYC 9755, Intel Xeon 6975P-C, Intel Xeon Platinum 8259CL, Intel Xeon Platinum 8488C).", "HSE06 single point, with a search for lower electronic states, in the DFT code (240 atoms): 86 s on one H200.", "DD-PBE0 single point, with a search for lower electronic states, in the DFT code (240 atoms): 99 s on one H200."]}